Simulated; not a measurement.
{"formula": "Y2AgAl3", "space_group": "Cm", "property": "plasma frequency and Fermi velocity", "method": {"name": "r²SCAN", "program": "The DFT code and BoltzTraP2 26.3.1", "known_error": "In our tests on 28 metals, its plasma frequencies missed the measured ones by 13% in the median and were mostly too high, most of all in the magnets Fe and FeSn, at 1.7 and 2.6 times the measured."}, "notes": ["BoltzTraP2 interpolated the bands from 440 irreducible k-points. The sums over the Fermi surface are at 300 K, without spin–orbit coupling. The plasma frequency is Drude's, unscreened. All electrons are taken to have one mean free path λ, which isn't calculated. Correlations that make electrons heavier are left out.", "These are the figures of the magnetic order that is given, and can change much with that order."], "caution": "The crystal's structure or ground state is in some doubt; see the notes after the results.", "values": {"plasma_frequency_eV": 3.31, "rms_fermi_velocity_1e5_m_per_s": 4.47, "resistivity_times_mean_free_path_1e-16_ohm_m2": 21.2, "lowest_plasma_frequency_eV": 2.98, "highest_plasma_frequency_eV": 3.67, "resistivity_times_mean_free_path_along_best_axis_1e-16_ohm_m2": 17.3, "resistivity_times_mean_free_path_along_worst_axis_1e-16_ohm_m2": 25.7, "spin_polarisation_of_current_percent": 23}, "structure": {"cell": {"a": 10.578, "b": 4.538, "c": 7.225, "beta": 132.39}, "sites": [["Y", "2a", 0, 0, 0], ["Y", "2a", 0.0728, 0, 0.5741], ["Ag", "2a", 0.3684, 0, 0.5674], ["Al", "2a", 0.3718, 0, 0.1663], ["Al", "2a", 0.6958, 0, 0.9883], ["Al", "2a", 0.6996, 0, 0.3998]], "relaxed_in": "r²SCAN", "starting_structure": "a calculated one from the Alexandria database"}, "ground_state": {"method": "r²SCAN", "program": "dft", "energy_above_hull_meV_per_atom": 21, "magnetic_order": "ferromagnetic"}, "notes_on_the_results": {"notes": ["The plasma frequency is 3.67 eV at 5° from the normal to the bc plane, 3.26 along b and 2.98 at 5° from c, with a root mean square of 3.31.", "The resistivity times λ is 17.3 × 10⁻¹⁶ Ω m² at 8° from the normal to the bc plane, 22.2 along b and 25.7 at 8° from c, with a harmonic mean of 21.2.", "The mean plasma frequency is 2.60 eV for the majority spin and 2.06 eV for the minority spin, which add in squares. In these sums the two spins have 0.28 and 0.17 states per eV and atom, with root-mean-square velocities of 4.41 and 4.56 × 10⁵ m/s. With one relaxation time, the current's spin polarisation is 23%, in favour of the majority spin.", "The remaining notes are on the crystal's structure and ground state.", "Learned potentials relaxed some other structures of this formula and put them higher, and DFT didn't calculate them, so one may still be lower.", "DFT often gives a metal weak moments that the real one lacks, so this one's may not be real."]}, "run_times": {"this_property": ["r²SCAN single point with band energies, 3 runs (6 atoms, 768 k-points, spin-polarised): from 35 s (bands at 163 k-points) to 54 s (bands at 440 k-points) on 16 vCPUs (AMD EPYC), summing to 2.3 min.", "BoltzTraP2, band interpolation and Boltzmann transport, 2 runs (6 atoms, 9 bands): 5 s (163 irreducible k-points) and 6 s (440 irreducible k-points) on 4 vCPUs (Intel Xeon).", "Together these used 38 vCPU-minutes."]}}